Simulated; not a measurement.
{"formula": "CaCe2Br6", "space_group": "C2/m", "property": "magnetic ground state among collinear orders", "method": {"name": "r²SCAN+rVV10", "program": "dft", "known_error": "On compounds of Ce, Yb and the actinides in our tests, it told rightly whether a magnet has a net moment or is an antiferromagnet in 29 of 41, and gave moments to 30 of 43 that have no magnetic order. Its competing phases and elements may have used any of our builds. Put on one zero, their energies agreed within 0.13 meV per atom in nine of ten, but about one magnetic run in fifty ended in another state."}, "notes": ["The moments are spins alone, and a site's is that within a sphere whose radius is about 0.4 of its atom's shortest bond.", "r²SCAN leaves the 4f electron of trivalent Ce at the Fermi level, which can make an insulator a metal. A partly filled 4f shell has several states in r²SCAN, and a calculation can end in one that is up to 0.1 eV per atom above the lowest.", "Beside the open 4f shell of trivalent Ce, Eu or Yb, the gap in r²SCAN+rVV10 usually opens at the 4f levels, and was 4 to 8 times too narrow in our tests on five oxides.", "The moment on Ce is the spin alone, without the orbital moment, which opposes the spin and is usually larger."], "caution": "Some of these results are doubtful; see the notes after them.", "structure": {"cell": {"a": 15.195, "b": 4.108, "c": 9.813, "beta": 103.46}, "sites": [["Ca", "2a", 0, 0, 0], ["Ce", "4i", 0.3212, 0, 0.6417], ["Br", "4i", 0.0274, 0, 0.3027], ["Br", "4i", 0.3199, 0, 0.333], ["Br", "4i", 0.3634, 0, 0.9639]], "relaxed_in": "r²SCAN+rVV10", "starting_structure": "a calculated one from the Alexandria database"}, "values": {"magnetic_order": "ferromagnetic", "kind_of_order_is_decided_in_this_method": false, "net_moment_μB_per_formula_unit": 4.0, "magnetisation_T": 0.16, "site_moments_μB": {"Ce": 1.43}, "list_of_orders": [{"order": "spins opposed in none of the Ce–Ce pairs at 3.72 Å, none at 6.66 Å and all at 7.82 Å", "energy_meV_per_magnetic_atom": -64}, {"order": "spins opposed in none of the Ce–Ce pairs at 3.72 Å, all at 6.66 Å and all at 7.82 Å", "energy_meV_per_magnetic_atom": -64}, {"order": "parallel spins", "energy_meV_per_magnetic_atom": 0}, {"order": "spins opposed in none of the Ce–Ce pairs at 3.72 Å, all at 6.66 Å and none at 7.82 Å", "energy_meV_per_magnetic_atom": 0.4}, {"order": "spins opposed in all of the Ce–Ce pairs at 3.72 Å, all at 6.66 Å and none at 7.82 Å", "energy_meV_per_magnetic_atom": 74}]}, "ground_state": {"method": "r²SCAN+rVV10", "program": "dft", "energy_above_hull_meV_per_atom": 31}, "notes_on_the_results": {"notes": ["By their coarse meshes of k-points, the list's energies can be several meV off.", "The magnetic order is undecided, since the states that were compared may fill their orbitals differently. The values are for the one that ends lowest.", "This is the lowest state found from 18 collinear starts. The list's distances and energies, per Ce, are from rougher runs with fewer k-points, on the structure relaxed from parallel spins. With the two compared states relaxed and with the full k-points, the best other state lies 60 meV per Ce higher. The list leaves out further states, from +8.1 up.", "The rougher runs and the final ones disagree by far more than their k-points explain, so they probably reached different fillings of the orbitals. So the differences from parallel spins in the list aren't couplings of the spins, and the order is in doubt."]}}